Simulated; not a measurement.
{"formula": "TaMnFe", "space_group": "Imma", "property": "magnetocrystalline anisotropy and orbital moments", "method": {"name": "r²SCAN with spin–orbit coupling, in the projected form, by second variation, summed by tetrahedra, without the spins' canting", "program": "dft", "known_error": "On 20 ferromagnetic metals in our tests, given their measured structures and orders, it had the measured easy direction for 16 and the anisotropy constant within a factor of two for 10, but another order can reverse its sign. r²SCAN has no unique form for spins that can tilt. On 60 random magnets with small cells, in the DFT code but with smearing, older PAW data and coarser k-meshes, the spin–orbit part in its multicollinear form, which we trust less, differed from the projected form's by a median of 21%, and had the other sign for 6."}, "notes": ["The anisotropy field is 2K/M, the magnetic hardness is √(K/μ₀M²), and the bound on the energy product is for a coercivity as large as that field.", "With so heavy an element, second variation can be a third off a self-consistent result.", "The anisotropy is for 0 K, and includes the dipolar energy. We haven't tested the orbital moments against measurements.", "The remaining notes are on the crystal's structure and ground state.", "r²SCAN can give a metal moments that are too large, or that the real one lacks, and can choose the wrong order."], "structure": {"cell": {"a": 4.939, "b": 4.801, "c": 6.871}, "sites": [["Ta", "4e", 0, 0.25, 0.6262], ["Mn", "4c", 0.25, 0.25, 0.25], ["Fe", "4a", 0, 0, 0]], "relaxed_in": "r²SCAN", "starting_structure": "a calculated one from the Alexandria database"}, "values": {"anisotropy_constant_MJ_per_m3": 2.52, "anisotropy_energy_meV_per_magnetic_atom": 0.32, "easy_axis": "b", "hard_axis": "a", "direction_is_clear_of_the_k_point_error": true, "anisotropy_field_T": 5.9, "magnetic_hardness_parameter": 1.66, "bound_on_the_energy_product_kJ_per_m3": 229, "spin_magnetisation_T": 1.07, "orbital_moments_μB": {"spins along b": {"Ta": -0.018, "Mn": -0.004, "Fe": 0.066}, "spins along c": {"Ta": -0.016, "Mn": -0.004, "Fe": 0.051}}}, "ground_state": {"method": "r²SCAN", "program": "dft", "energy_above_hull_meV_per_atom": null, "magnetic_order": "ferromagnetic"}, "notes_on_the_results": {"notes": ["Spin–orbit coupling is added to the collinear state by second variation. In r²SCAN the spin moments within atomic spheres are Ta −0.48, Mn 2.36, Fe 2.15 μB. The magnetic atoms are taken to be those of Mn and Fe.", "The easiest direction is b. Spins along c cost 0.320 meV per magnetic atom more, and along a, the hardest, 0.555. The barrier between the first two is K = 2.52 MJ/m³, to within about 0.11 from the k-points and how they are summed.", "In meV per magnetic atom, the energy along c less that along b is made of +0.351 from spin–orbit coupling in second variation with smearing, −0.029 from removing the smearing and −0.002 from the dipolar fields between the atoms (without a sample's shape). Half the change in each element's spin–orbit energy is Ta +0.328, Mn +0.100, Fe −0.039. That splits what two elements cause together equally between them, and would add up to the first part if second order were exact.", "Orbital moments are means over a site's atoms, projected on orthogonalised (Löwdin) atomic orbitals, in second variation, and positive where parallel to the atom's spin.", "The dipolar part is summed over the spin density of the run without spin–orbit coupling. It leaves out each atom's field on itself, taking an atom to be all the points that lie nearest to it.", "In its projected form, r²SCAN sees the spin density only along the direction that is being tested, so a tilt of the spins away from that direction has no exchange field. Symmetry lets the spins cant when they lie along some of these directions. The projected form leaves out the energy of that canting, which can exceed the whole anisotropy, and reverse its sign.", "The finest k-mesh has 13,824 points. The directions' energies are summed on it by tetrahedra, which have no smearing but converge more slowly with the k-mesh. The density, the spin and orbital moments and the elements' shares have a Gaussian smearing of 0.1 eV. The PAW data and the cutoff, of 561 eV, are the defaults of the DFT code.", "The remaining notes are on the crystal's structure and ground state.", "The energy above the hull isn't given."]}, "run_times": {"this_property": ["r²SCAN single point (6 atoms, 8×8×8 k-mesh, spin-polarised): 48 s on 4 vCPUs (Intel Xeon).", "NumPy and SciPy, dipolar sum over the spin density: 5 s on 4 vCPUs (Intel Xeon).", "r²SCAN single point with force-theorem magnetic anisotropy, continued from the converged state, 2 runs (6 atoms, 8×8×8 k-mesh, spin-polarised): 7.3 min (16×16×16 k-mesh for the non-self-consistent bands) and 25 min (24×24×24 k-mesh for the non-self-consistent bands) on 4 vCPUs (Intel Xeon).", "Together these used 2.2 vCPU-hours."]}}